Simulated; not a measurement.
{"formula": "MoIr3", "space_group": "P6_3/mmc", "property": "surface energy and work function", "of": {"face": "(0 0 0 1)", "termination": "MoIr3, with MoIr3 at 2.19 Å beneath it as cut"}, "method": {"name": "r²SCAN on a slab", "program": "dft", "known_error": "In our r²SCAN tests, work functions were 0.2 eV too low on average and up to 0.7 (37 faces of 16 crystals), and five elements' mean surface energies within 21% of measurement; compounds' are untested."}, "notes": ["The surface stress is rough: in our test on one face of a metal, it went from 0.8 to 1.9 N/m with the mesh and the thickness.", "The cut breaks 22.9 Ir–Ir (2.71 Å) and 22.9 Mo–Ir (2.71 Å) bonds per nm², for the two new faces together.", "The slab is bare and stoichiometric. A learned potential (PET-OMat) chose its cut and starting positions, from which r²SCAN relaxed it. A reconstruction may have been missed, and no other thickness was tried.", "The values leave out spin–orbit coupling."], "structure": {"cell": {"a": 5.502, "c": 4.387}, "sites": [["Mo", "2c", "1/3", "2/3", 0.25], ["Ir", "6h", 0.8336, 0.6672, 0.25]], "relaxed_in": "r²SCAN", "starting_structure": "a measured one from the Crystallography Open Database", "slab": {"atoms": 24, "thickness_A": 13.2, "surface_cell": {"a": 5.5, "b": 5.5, "gamma": 120.0}}}, "values": {"surface_energy_J_per_m2": 2.73, "work_function_eV": 5.37, "tensile_surface_stress_averaged_over_directions_N_per_m": 4.9, "outer_atoms_move_out_from_slab_middle_A": {"Mo": -0.08, "Ir": -0.05}}, "ground_state": {"method": "r²SCAN", "program": "dft", "energy_above_hull_meV_per_atom": 0, "magnetic_order": "none"}, "run_times": {"this_property": ["The learned potential PET-OMat, first guess at the structure, which DFT may not use (8 atoms): 10 s on 4 vCPUs (AMD EPYC).", "The learned potential PET-OMat, screening and relaxations of candidate slabs, 3 runs (at most 112 atoms): from 29 s (1 face) to 82 s (12 faces) on 16 vCPUs, summing to 2.4 min.", "r²SCAN relaxation in a fixed cell, 3 runs (cell with vacuum): from 26 s (24 atoms, 49 k-points, 4 steps) to 3.0 min (32 atoms, 49 k-points, 5 steps) on 16 vCPUs (AMD EPYC), summing to 4.4 min.", "r²SCAN single point, 3 runs (cell with vacuum): from 29 s (24 atoms, 100 k-points) to 55 s (32 atoms, 100 k-points) on 16 vCPUs (AMD EPYC), summing to 1.9 min.", "r²SCAN single point, 3 runs (8 atoms): from 13 s (1,500 k-points) to 80 s (2,100 k-points) on 4 vCPUs (Intel Xeon), summing to 2.8 min.", "Together these used 2.5 vCPU-hours.", "These runs were for 3 cuts of its faces together."]}}